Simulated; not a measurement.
{"formula": "Ti2CoGa2", "space_group": "I4_1/amd", "property": "magnetic moments under pressure", "method": {"name": "r²SCAN, from cells of slightly less and more volume with the shape and atoms relaxed, at 0 K", "program": "dft", "known_error": "In our tests of r²SCAN on three strongly magnetic metals, the net moment's fall with pressure was within 12% of the measured one in two of them, but three times too small in YFe₂, and in 29 crystals whose d ln m/d ln V was 1 or more, another meta-GGA found no magnetic order in half, and typically differed by a factor of two in the rest."}, "notes": ["The remaining notes are on the crystal's structure and ground state.", "r²SCAN puts the magnetic metals Cr, Fe and Co too low in energy beside many of their compounds, so one that has been made can seem unstable, most of all where that element is among its competing phases."], "caution": "The crystal's structure or ground state is in some doubt; see the notes after the results.", "structure": {"origin_choice": 2, "cell": {"a": 4.09, "c": 18.023}, "sites": [["Ti", "8e", 0, 0.25, 0.0537], ["Co", "4a", 0, 0.75, 0.125], ["Ga", "8e", 0, 0.25, 0.2021]], "relaxed_in": "r²SCAN", "starting_structure": "a calculated one from the Alexandria database"}, "values": {"log_moment_slope_with_log_volume": 3.58, "hydrostatic_bulk_modulus_GPa": 140}, "ground_state": {"method": "r²SCAN", "program": "dft", "energy_above_hull_meV_per_atom": 65, "magnetic_order": "ferromagnetic"}, "notes_on_the_results": {"notes": ["With 2% less and more volume (steps of 0.02 in ln V), and the shape and atoms relaxed, in the same magnetic order, the pressure changes by +2.92 and −2.68 GPa, which is a bulk modulus of 140 GPa. Each 1% of volume changes a by 0.34% and c by 0.32%.", "The integral of the spin density's size, which is 0.15 μB per atom, changes by −6.15% when squeezed and by +8.18% when stretched, so d ln m/d ln V is 3.58. The net moment changes by −0.028 and +0.032 μB per formula unit.", "The remaining notes are on the crystal's structure and ground state.", "DFT often gives a metal weak moments that the real one lacks, so this one's may not be real."]}, "run_times": {"this_property": ["r²SCAN relaxation in a fixed cell, 5 runs (10 atoms, 576 k-points, spin-polarised): from 13 s (2 steps) to 31 s (4 steps) on 16 vCPUs, summing to 1.8 min."]}}